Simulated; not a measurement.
{"formula": "ZrAs2Se", "space_group": "P4mm", "property": "optical response and colour of a metal", "method": {"name": "r²SCAN+rVV10", "program": "dft", "known_error": "In our tests on 21 metals, its reflectance near 633 nm missed the measured one by 4 percentage points in the median, but by 19 to 28 in copper, TiN and AuAl₂, and in an earlier test by 38 in VN."}, "notes": ["The spectrum is that of independent particles, without local fields or spin–orbit coupling. The free electrons' damping isn't calculated, but taken as 0.1 eV. The transitions between bands are smeared by 0.1 eV, and their lifetimes, which would smooth peaks and dips, are left out.", "A reflectance is a flat surface's at normal incidence, and the colour is that of its mirror reflection in daylight. They and ε are means over polarisations. The film is free-standing and has that mean ε, and the sunlight is AM1.5G. The sphere is far smaller than the wavelength, and a value for a range is a mean over photon energy. The dip is the lowest clear local minimum from 390 to 750 nm, and its place is only rough.", "Local fields would change ε most for light polarised perpendicular to its layers.", "The lowest plasmon is taken as the first energy at which ε₁ rises through zero with an ε₂ under 2, or under 5 if that zero is sharp. The strongest peak of energy loss can lie far higher. Over 8 eV ε₁ often grazes zero, so the plasmon can be many eV wide, and another zero could have counted. Its energy hasn't been tested against measurement."], "structure": {"cell": {"a": 3.632, "c": 6.881}, "sites": [["Zr", "1a", 0, 0, 0], ["As", "2c", 0.5, 0, 0.3236], ["Se", "1b", 0.5, 0.5, 0.8394]], "relaxed_in": "r²SCAN+rVV10", "starting_structure": "a calculated one from the Alexandria database"}, "values": {"unscreened_plasma_energy_of_free_electrons_eV": 4.35, "least_unscreened_plasma_energy_over_polarisations_eV": 0.38, "polarisation_of_plasmon_and_onset": "across c", "lowest_plasmon_eV": 18.5, "interband_onset_eV": null, "reflectance_percent": {"450 nm": 45, "550 nm": 42, "633 nm": 52, "650 nm": 52}, "permittivity_at_633_nm": {"ε1": -1.7, "ε2": 13}, "dip_in_reflectance": {"wavelength_nm": 540, "reflectance_percent": 42}, "interband_ε2": {"0.5 eV": 151, "0.75 eV": 27, "1 eV": 12, "1.25 eV": 8.5, "1.5 eV": 11, "2 eV": 12, "3 eV": 12, "5 eV": 9.5}, "plasmonic_quality_−ε1/ε2_at_633_nm": 0.13, "colour_CIELAB": {"L*": 73, "a*": 6, "b*": 1, "C*": 6}, "sunlight_absorbed_by_an_opaque_piece_percent": 47, "daylight_through_a_10_nm_film_percent": 38, "width_of_hyperbolic_range_eV": 0.78, "absorption_of_a_small_sphere_in_water_um2_per_um3": {"400 to 700 nm": 13, "700 to 1350 nm": 4.1}, "mean_interband_ε2_from_800_to_2500_nm": 27}, "ground_state": {"method": "r²SCAN+rVV10", "program": "dft", "energy_above_hull_meV_per_atom": 127, "magnetic_order": "none"}, "notes_on_the_results": {"notes": ["The free electrons' plasma energy is 4.35 eV (5.3 across c and 0.4 along c). The plasmon is given for light polarised across c, where the crystal conducts best. That polarisation's ε₁ first rises through zero at 0.34 eV, but with an ε₂ of 260 that is too damped to count as a plasmon. The lowest zero that is sharp, or has little loss, is the plasmon at 18.50 eV.", "Up to 8 eV, the mean ε₂ of the transitions between bands has local peaks of 190 at 0.4 eV, 16 at 1.8 eV, 13 at 2.8 eV and 11 at 4.6 eV. For light polarised across c, the ε₂ of the transitions between bands is already over 1 at 0.3 eV, the lowest energy that is looked at, so no onset is given. A clear window, in which it stays under 1 just above the plasmon, is looked for only where the plasmon lies under 5 eV.", "At 633 nm, by axis, ε is −7.9 + 17i across c and 11 + 4.9i along c. Depending on the polarisation, it reflects 62% across c and 31% along c, a contrast of 31 points.", "The absorption of a small sphere of it in water has no strong, clear peak between 0.5 and 5 eV, but rises to 51 μm² per μm³ by 5 eV. The sphere's plasmon needs ε₁ near −3.5 and a small ε₂.", "From 0.54 eV to 1.32 eV the crystal is hyperbolic: ε₁ is negative for one polarisation and positive for another, and in both larger in size than ε₂. The loss matters least at 0.84 eV, where ε is −72 + 33i across c and 10 + 0.44i along c. Its lower end is set by the negative ε₁, and just beyond it ε is −184 + 193i across c. Its upper end is set by the negative ε₁, and just beyond it ε is −13 + 14i across c.", "The remaining notes are on the crystal's structure and ground state.", "The crystal's relaxation began in space group Pm with 4 atoms in the primitive cell, and ended within 0.03 Å of the higher symmetry of space group P4mm."]}, "run_times": {"this_property": ["r²SCAN+rVV10 single point with independent-particle optics (4 atoms, 648 k-points, 324-point k-mesh for the optics, 62 bands, k·p interpolation between the k-points): 72 s on 4 vCPUs (Intel Xeon)."]}}